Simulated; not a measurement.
{"formula": "FeRuSb4", "space_group": "P2/m", "property": "relaxed structure and formation energy", "method": {"name": "r²SCAN", "program": "dft", "known_error": "On magnetic metals in our tests, it missed measured formation enthalpies by 0.08 eV per atom and volumes by 2% on average. Its competing phases and elements may have used any of our builds. Put on one zero, their energies agreed within 0.13 meV per atom in nine of ten, but about one magnetic run in fifty ended in another state."}, "notes": ["A learned potential took the relaxation's first steps, and DFT finished it. No distortion of lower symmetry was looked for, except any that an order of spins or orbitals brings, so the crystal may be unstable against one.", "The values with spin–orbit coupling rest on a further run, with no atom moved and the spins started along c. All the others leave it out.", "The hull is built from a list of measured and predicted phases of these elements, in the same method. Most of those were relaxed by a learned potential and then loosely by DFT, which in a few left the potential's cell as it was.", "In our tests the cohesive energies of 22 transition metals missed by 0.4 eV per atom on average, and a compound carries its elements' errors in proportion.", "The states at the Fermi level are averaged over about 0.1 eV.", "A label such as Sb1 counts that element's sites, in the structure's order.", "Our list of phases has no other structure of this formula, so none was compared.", "r²SCAN puts the magnetic metals Cr, Fe and Co too low in energy beside many of their compounds, so one that has been made can seem unstable, most of all where that element is among its competing phases. In our tests, the formation energies of CoSb, Co₂P, Zr₂Co, HfCo₂, FeGe, FeSi and Cr₃Si lay about 0.1 to 0.2 eV per atom above measured ones, but those of Pt's alloys with Cr or Fe (CrPt₃, FePt, FePt₃ and Fe₃Pt) lay about as far below.", "r²SCAN can give a metal moments that are too large, or that the real one lacks, and can choose the wrong order."], "values": {"formation_energy_eV_per_atom": -0.099, "energy_above_hull_meV_per_atom": 44, "cohesive_energy_eV_per_atom": 3.62, "band_gap_eV": 0.0, "states_at_fermi_level_per_eV_per_atom": 0.24, "unenhanced_sommerfeld_coefficient_mJ_per_K2_per_mol_of_atoms": 0.56, "density_g_per_cm3": 8.44, "volume_Å3_per_atom": 21.11, "magnetic_order": "antiferromagnetic", "kind_of_order_is_decided_in_this_method": true, "net_moment_μB_per_formula_unit": 0.0, "formation_energy_with_spin_orbit_eV_per_atom": -0.097, "band_gap_with_spin_orbit_eV": 0.0, "states_at_fermi_level_with_spin_orbit_per_eV_per_atom": 0.24, "dimensions_of_bonding": 3, "is_polar": false, "nearest_neighbours_Å": {"Fe–Sb": 2.58, "Ru–Sb": 2.65}, "neighbours": {"Fe": "6 Sb (2 at 2.58 and 4 at 2.61 Å) [octahedron, angles 77 to 103°]", "Ru": "6 Sb (2 at 2.65 and 4 at 2.66 Å) and 2 Ru at 3.24 Å", "Sb1": "1 Fe at 2.58 Å, 2 Ru at 2.66 Å and 1 Sb at 2.89 Å", "Sb2": "2 Fe at 2.61 Å, 1 Ru at 2.65 Å and 1 Sb at 2.91 Å"}, "shortest_distances_of_other_pairs_Å": {"Fe–Fe": 3.24}, "lowest_mixture_of_other_formulas": [{"formula": "RuSb2", "space_group": "Pnnm", "share_of_atoms": 0.5, "formation_energy_eV_per_atom": -0.286, "structure_is_from": "the Materials Project"}, {"formula": "Sb", "share_of_atoms": 0.333}, {"formula": "Fe", "share_of_atoms": 0.167}], "energy_above_that_mixture_meV_per_atom": 44}, "structure": {"cell": {"a": 5.898, "b": 3.237, "c": 6.633, "beta": 89.82}, "sites": [["Fe", "1a", 0, 0, 0], ["Ru", "1h", 0.5, 0.5, 0.5], ["Sb", "2m", 0.1817, 0, 0.6458], ["Sb", "2n", 0.3089, 0.5, 0.1392]], "relaxed_in": "r²SCAN", "before_relaxation": {"source": "a calculated one from the Open Quantum Materials Database", "space_group": "P2/m", "cell": {"a": 5.911, "b": 3.234, "c": 6.636, "beta": 90.27}, "sites": [["Fe", "1a", 0, 0, 0], ["Ru", "1h", 0.5, 0.5, 0.5], ["Sb", "2m", 0.1819, 0, 0.6481], ["Sb", "2n", 0.3046, 0.5, 0.1383]]}}, "notes_on_the_results": {"notes": ["The formation energy is relative to ferromagnetic bcc Fe, hcp Ru and rhombohedral Sb.", "The relaxed crystal is itself among the listed phases, one from OQMD.", "It has no gap, as the valence and conduction bands overlap, by at least 0.32 eV.", "With spin–orbit coupling it has no gap, as the valence and conduction bands overlap by at least 0.29 eV. Without it there is none, as they overlap by at least 0.32 eV. The two overlaps come from different k-points, so a change in them needn't all be the coupling's."]}, "run_times": {"relaxation_and_ground_state": ["The learned potential PET-OMat, first guess at the structure, which DFT may not use (6 atoms): 9 s on 4 vCPUs (AMD EPYC).", "r²SCAN single point, 10 runs (6 atoms): from 11 s (72 k-points, spin-polarised) to 24 s (360 k-points, spin-polarised, light settings) on 4 vCPUs (AMD EPYC), summing to 3.2 min.", "r²SCAN single point, 19 runs (spin-polarised): from 7 s (6 atoms, 360 k-points, light settings) to 81 s (24 atoms, 180 k-points) on 16 vCPUs, summing to 7.3 min.", "r²SCAN relaxation, 3 runs (spin-polarised): from 18 s (6 atoms, 288 k-points, 7 steps) to 98 s (24 atoms, 72 k-points, 6 steps) on 16 vCPUs (AMD EPYC), summing to 2.5 min.", "r²SCAN single point with band energies, 3 runs (12 atoms, 360 k-points, spin-polarised): from 29 s (bands at 15 k-points) to 60 s (bands at 258 k-points) on 16 vCPUs (AMD EPYC), summing to 2.0 min.", "r²SCAN single point with density of states (12 atoms, 90 k-points, 720-point k-mesh for the density of states, spin-polarised): 21 s on 16 vCPUs (AMD EPYC).", "r²SCAN+SOC single point with density of states (12 atoms, 90 k-points, 720-point k-mesh for the density of states): 98 s on 16 vCPUs (AMD EPYC).", "r²SCAN+SOC single point with band energies (12 atoms, 90 k-points, bands at 11 k-points): 49 s on 16 vCPUs (AMD EPYC).", "Together these used 4.1 vCPU-hours."]}}